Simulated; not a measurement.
{"formula": "Na2VOF5", "space_group": "P1", "property": "Bader charges", "method": {"name": "r²SCAN, with Bader's analysis of the density", "program": "our DFT code", "known_error": "In our tests on over 100 crystals, our DFT code's and VASP's mean charges of an element differed by 0.01 e in the median, and by about 0.3 e at most, in perchlorates, where our DFT code's match a calculation with all the electrons."}, "notes": ["Sites are numbered by element in the order of the structure's list, and are given only where an element's atoms differ by 0.05 e or more.", "A Bader charge is not an oxidation state: in a salt it's usually smaller, and in an alloy it also counts how the atoms share the space.", "Our own script averages the atoms' charges, and gives any maximum of the density on a bond between two like atoms of a non-metal or metalloid to those atoms.", "The remaining notes are on the crystal's structure and ground state.", "In a chromate or an alkali metal's vanadate, the gap in r²SCAN can be too wide, as four were by 15 to 23% in our tests."], "structure": {"cell": {"a": 5.455, "b": 5.549, "c": 5.69, "alpha": 104.49, "beta": 109.62, "gamma": 109.36}, "sites": [["Na", "1a", 0, 0, 0], ["Na", "1a", 0.02, 0.607, 0.432], ["V", "1a", 0.5196, 0.8109, 0.2372], ["O", "1a", 0.7391, 0.8513, 0.5312], ["F", "1a", 0.232, 0.4696, 0.161], ["F", "1a", 0.2415, 0.7682, 0.8789], ["F", "1a", 0.317, 0.9721, 0.3623], ["F", "1a", 0.6686, 0.6381, 0.0478], ["F", "1a", 0.7541, 0.1411, 0.2424]], "relaxed_in": "r²SCAN", "starting_structure": "a calculated one from the Alexandria database"}, "values": {"mean_charges_e": {"Na": 0.91, "V": 2.51, "O": -0.8, "F": -0.71}, "charges_of_unlike_sites_e": {"F1": -0.7, "F2": -0.78, "F3": -0.69, "F4": -0.67, "F5": -0.69}, "mean_basin_volumes_Å3": {"Na": 8.6, "V": 6.0, "O": 18.0, "F": 16.4}}, "ground_state": {"method": "r²SCAN", "program": "our DFT code", "energy_above_hull_meV_per_atom": 23, "magnetic_order": "none"}, "notes_on_the_results": {"notes": ["The basins leave out 12% of the cell, where the density is under 0.001 electrons per bohr³."]}, "run_times": {"this_property": ["Our DFT code, r²SCAN single point with Bader charges (9 atoms, 294 k-points): 12 s on 16 vCPUs (Intel Xeon)."]}}